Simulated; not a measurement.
{"formula": "Pt3IrS8", "space_group": "R-3m", "property": "Bader charges", "method": {"name": "r²SCAN+rVV10, with Bader's analysis of the density", "program": "our DFT code", "known_error": "In our tests on over 100 crystals, our DFT code's and VASP's mean charges of an element differed by 0.01 e in the median, and by about 0.3 e at most, in perchlorates, where our DFT code's match a calculation with all the electrons."}, "notes": ["A Bader charge is not an oxidation state: in a salt it's usually smaller, and in an alloy it also counts how the atoms share the space.", "Our own script averages the atoms' charges, and gives any maximum of the density on a bond between two like atoms of a non-metal or metalloid to those atoms.", "Electrons between the atoms, as in an electride, count as an atom's unless the density has a maximum there.", "The values leave out spin–orbit coupling."], "values": {"mean_charges_e": {"Pt": 0.52, "Ir": 0.66, "S": -0.28}, "mean_basin_volumes_Å3": {"Pt": 15.7, "Ir": 15.3, "S": 21.0}}, "structure": {"cell": {"a": 7.054, "c": 16.058}, "sites": [["Pt", "9d", 0.5, 0, 0.5], ["Ir", "3b", 0, 0, 0.5], ["S", "6c", 0, 0, 0.2433], ["S", "18h", 0.1652, 0.8348, 0.577]], "relaxed_in": "r²SCAN+rVV10", "starting_structure": "a calculated one from the Alexandria database"}, "ground_state": {"method": "r²SCAN+rVV10", "program": "our DFT code", "energy_above_hull_meV_per_atom": 63, "magnetic_order": "none"}, "notes_on_the_results": {"notes": ["The remaining notes are on the crystal's structure and ground state.", "The ground state's Fermi level lies about 0.3 eV below a gap of about 0.7 eV, with 1 hole between them for every 12 atoms."]}, "run_times": {"this_property": ["Our DFT code, r²SCAN+rVV10 single point with Bader charges (12 atoms, 432 k-points): 11 s on 16 vCPUs (AMD EPYC)."]}}